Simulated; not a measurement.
{"formula": "Sr2SnO4", "space_group": "P4_2/ncm", "property": "phonon spectrum", "method": {"name": "harmonic phonons by finite displacements in r²SCAN", "program": "The DFT code for the forces and phonopy 4.13 for the interpolation, with our own scripts for the force constants and sums", "known_error": "In our tests of r²SCAN on insulators without moments, the highest optical frequency at Γ, without any longitudinal shift, was typically 1.3% from the measured one (91 crystals) and the entropy at 298 K 1.2% (62), with nine in ten within about 6 and 4%, but one soft polar mode was 30% too low."}, "notes": ["The force constants are from frozen waves at 6 distinct wavevectors, on a superlattice that is at least 11 Å across.", "The LO–TO splitting is from Born charges and ε∞ found by perturbation theory with r²SCAN.", "The sums over the modes are given whether or not the crystal survives to each temperature, and leave out anharmonicity and thermal expansion.", "An instability between the calculated wavevectors could be missed, as could a weak one to a uniform strain.", "The Debye temperature is that of a Debye spectrum with the same mean frequency, and can lie far from the usual one, which rests on the sound waves.", "The dispersion's lines are in the reciprocal axes of the conventional cell, and run from Γ up to the wave that doubles the primitive cell. A point with * is interpolated, which is least sure for the lowest branches, and can make a real mode imaginary. At ζ = 0 the longitudinal modes have their shift for that direction.", "The values leave out spin–orbit coupling.", "The remaining notes are on the crystal's structure and ground state.", "The gap in r²SCAN is typically 20 to 30% too narrow, by our tests."], "values": {"has_imaginary_modes": false, "highest_frequency_cm-1": 762, "optical_frequencies_at_gamma_cm-1": [55, 55, 67, 67, 81, 102, 102, 104, 107, 112, 118, 120, 127, 127, 128, 128, 128, 129, 131, 140, 140, 144, 147, 147, 147, 167, 167, 167, 170, 175, 181, 201, 211, 212, 212, 218, 222, 228, 228, 231, 241, 241, 249, 253, 253, 264, 264, 264, 264, 271, 274, 280, 280, 333, 334, 344, 346, 352, 358, 360, 361, 373, 390, 390, 419, 495, 495, 547, 547, 550, 555, 555, 573, 603, 634, 639, 639, 686, 686, 762, 762], "frequencies_at_zone_boundary_cm-1": {"Z": [38, 38, 42, 42, 60, 60, 80, 80, 100, 100, 108, 108, 111, 111, 113, 113, 124, 124, 130, 130, 139, 139, 143, 143, 145, 145, 147, 147, 152, 152, 167, 167, 194, 194, 203, 203, 215, 215, 229, 229, 229, 229, 238, 238, 239, 239, 255, 255, 262, 262, 264, 264, 274, 274, 280, 280, 338, 338, 341, 341, 358, 358, 369, 369, 394, 394, 418, 418, 489, 489, 550, 550, 555, 555, 585, 585, 639, 639, 650, 650, 686, 686, 762, 762], "X": [59, 59, 72, 72, 85, 85, 97, 97, 107, 107, 109, 109, 116, 116, 116, 116, 129, 129, 136, 136, 147, 147, 150, 150, 160, 160, 170, 170, 171, 171, 174, 174, 187, 187, 197, 197, 205, 205, 211, 211, 222, 222, 225, 225, 235, 235, 247, 247, 288, 288, 293, 293, 298, 298, 310, 310, 326, 326, 337, 337, 362, 362, 367, 367, 400, 400, 413, 413, 525, 525, 529, 529, 550, 550, 568, 568, 615, 615, 615, 615, 749, 749, 753, 753], "R": [63, 63, 63, 63, 92, 92, 92, 92, 111, 111, 111, 111, 120, 120, 120, 120, 127, 127, 127, 127, 154, 154, 154, 154, 164, 164, 164, 164, 170, 170, 170, 170, 188, 188, 188, 188, 214, 214, 214, 214, 220, 220, 220, 220, 243, 243, 243, 243, 292, 292, 292, 292, 300, 300, 300, 300, 333, 333, 333, 333, 366, 366, 366, 366, 407, 407, 407, 407, 520, 520, 520, 520, 565, 565, 565, 565, 615, 615, 615, 615, 751, 751, 751, 751], "M": [66, 66, 81, 81, 86, 86, 91, 91, 93, 93, 100, 100, 120, 120, 123, 123, 126, 126, 128, 128, 141, 141, 143, 143, 143, 143, 158, 158, 172, 172, 186, 186, 193, 193, 204, 204, 233, 233, 250, 250, 253, 253, 258, 258, 261, 261, 265, 265, 272, 272, 272, 272, 280, 280, 290, 290, 305, 305, 325, 325, 391, 391, 395, 395, 397, 397, 405, 405, 513, 513, 520, 520, 555, 555, 559, 559, 639, 639, 686, 686, 704, 704, 741, 741], "A": [73, 73, 79, 79, 86, 86, 90, 90, 100, 100, 103, 103, 104, 104, 118, 118, 130, 130, 133, 133, 134, 134, 143, 143, 144, 144, 159, 159, 178, 178, 192, 192, 193, 193, 201, 201, 233, 233, 249, 249, 253, 253, 258, 258, 261, 261, 267, 267, 268, 268, 272, 272, 273, 273, 290, 290, 310, 310, 327, 327, 386, 386, 391, 391, 405, 405, 413, 413, 504, 504, 513, 513, 560, 560, 564, 564, 639, 639, 686, 686, 704, 704, 741, 741]}, "dispersion_cm-1": {"(ζ, 0, 0)": {"ζ = 0": [0, 0, 0, 55, 55, 67, 67, 81, 102, 102, 104, 107, 112, 118, 120, 127, 127, 128, 128, 128, 129, 131, 140, 144, 145, 147, 147, 167, 167, 167, 167, 170, 175, 181, 201, 211, 212, 214, 218, 222, 228, 231, 231, 241, 241, 249, 253, 260, 263, 263, 264, 271, 272, 274, 281, 333, 334, 344, 346, 352, 358, 360, 361, 373, 390, 390, 419, 424, 495, 495, 547, 548, 550, 555, 555, 573, 603, 634, 639, 655, 686, 736, 762, 762], "ζ = 1/4*": [45, 51, 64, 74, 76, 87, 89, 92, 103, 106, 107, 112, 112, 113, 115, 117, 122, 123, 128, 132, 134, 142, 143, 148, 151, 155, 155, 159, 169, 170, 172, 172, 178, 182, 193, 205, 209, 211, 220, 222, 223, 229, 230, 232, 241, 242, 244, 259, 264, 264, 273, 281, 296, 305, 313, 318, 322, 334, 338, 343, 357, 359, 359, 380, 388, 400, 415, 422, 502, 505, 547, 550, 552, 560, 572, 575, 575, 589, 646, 646, 721, 742, 759, 759], "ζ = 1/2": [59, 59, 72, 72, 85, 85, 97, 97, 107, 107, 109, 109, 116, 116, 116, 116, 129, 129, 136, 136, 147, 147, 150, 150, 160, 160, 170, 170, 171, 171, 174, 174, 187, 187, 197, 197, 205, 205, 211, 211, 222, 222, 225, 225, 235, 235, 247, 247, 288, 288, 293, 293, 298, 298, 310, 310, 326, 326, 337, 337, 362, 362, 367, 367, 400, 400, 413, 413, 525, 525, 529, 529, 550, 550, 568, 568, 615, 615, 615, 615, 749, 749, 753, 753]}, "(ζ, ζ, 0)": {"ζ = 0": [0, 0, 0, 55, 55, 67, 67, 81, 102, 102, 104, 107, 112, 118, 120, 127, 127, 128, 128, 128, 129, 131, 140, 144, 145, 147, 147, 167, 167, 167, 167, 170, 175, 181, 201, 211, 212, 214, 218, 222, 228, 231, 231, 241, 241, 249, 253, 260, 263, 263, 264, 271, 272, 274, 281, 333, 334, 344, 346, 352, 358, 360, 361, 373, 390, 390, 419, 424, 495, 495, 547, 548, 550, 555, 555, 573, 603, 634, 639, 655, 686, 736, 762, 762], "ζ = 1/4*": [48, 66, 71, 76, 86, 89, 95, 97, 101, 101, 110, 110, 111, 114, 116, 117, 122, 122, 122, 130, 138, 143, 147, 147, 156, 165, 165, 165, 171, 174, 177, 181, 187, 190, 191, 196, 200, 202, 218, 224, 226, 236, 242, 245, 246, 250, 256, 259, 266, 267, 270, 286, 289, 304, 308, 313, 324, 328, 335, 339, 349, 365, 374, 383, 396, 400, 412, 419, 505, 508, 541, 549, 550, 551, 556, 580, 591, 602, 639, 685, 703, 742, 751, 756], "ζ = 1/2": [66, 66, 81, 81, 86, 86, 91, 91, 93, 93, 100, 100, 120, 120, 123, 123, 126, 126, 128, 128, 141, 141, 143, 143, 143, 143, 158, 158, 172, 172, 186, 186, 193, 193, 204, 204, 233, 233, 250, 250, 253, 253, 258, 258, 261, 261, 265, 265, 272, 272, 272, 272, 280, 280, 290, 290, 305, 305, 325, 325, 391, 391, 395, 395, 397, 397, 405, 405, 513, 513, 520, 520, 555, 555, 559, 559, 639, 639, 686, 686, 704, 704, 741, 741]}, "(0, 0, ζ)": {"ζ = 0": [0, 0, 0, 55, 55, 67, 67, 81, 102, 102, 104, 107, 112, 118, 120, 127, 127, 128, 128, 128, 130, 131, 140, 140, 144, 147, 147, 147, 167, 167, 167, 170, 175, 201, 210, 211, 212, 212, 218, 222, 228, 228, 234, 241, 241, 249, 253, 253, 263, 263, 264, 264, 274, 274, 281, 281, 333, 334, 346, 352, 357, 358, 361, 373, 390, 390, 417, 419, 495, 495, 547, 547, 555, 555, 573, 603, 634, 639, 639, 659, 686, 686, 762, 762], "ζ = 1/4*": [21, 21, 41, 53, 53, 63, 63, 88, 104, 106, 106, 108, 109, 115, 118, 120, 125, 125, 129, 133, 133, 133, 133, 141, 141, 147, 147, 154, 161, 161, 161, 175, 182, 197, 204, 211, 214, 214, 223, 228, 229, 229, 232, 240, 240, 246, 254, 254, 263, 263, 264, 264, 274, 274, 280, 280, 335, 335, 343, 349, 354, 360, 364, 372, 392, 392, 417, 419, 492, 492, 549, 549, 555, 555, 576, 596, 639, 639, 640, 657, 686, 686, 762, 762], "ζ = 1/2": [38, 38, 42, 42, 60, 60, 80, 80, 100, 100, 108, 108, 111, 111, 113, 113, 124, 124, 130, 130, 139, 139, 143, 143, 145, 145, 147, 147, 152, 152, 167, 167, 194, 194, 203, 203, 215, 215, 229, 229, 229, 229, 238, 238, 239, 239, 255, 255, 262, 262, 264, 264, 274, 274, 280, 280, 338, 338, 341, 341, 358, 358, 369, 369, 394, 394, 418, 418, 489, 489, 550, 550, 555, 555, 585, 585, 639, 639, 650, 650, 686, 686, 762, 762]}}, "density_of_states": {"bin_width_cm-1": 40, "percent_of_modes": [0, 5, 13, 13, 11, 9, 10, 7, 5, 5, 4, 0, 3, 4, 4, 2, 1, 1, 4, 0]}, "mean_frequency_cm-1": 286, "mean_frequency_by_element_cm-1": {"Sr": 137, "Sn": 226, "O": 376}, "debye_temperature_of_the_mean_frequency_K": 549, "widest_gap_cm-1": 65, "branch_groups": [{"branches": 68, "range_cm-1": [0, 424], "kinetic_energy_percent": {"O": 48, "Sr": 35, "Sn": 17}}, {"branches": 16, "range_cm-1": [489, 762], "kinetic_energy_percent": {"O": 96}}], "zero_point_energy_meV_per_atom": 53.2, "vibrational_free_energy_meV_per_atom": {"50 K": 53, "100 K": 51, "200 K": 38, "298 K": 17, "600 K": -87, "1000 K": -282}, "vibrational_entropy_J_per_K_mol_atoms": {"50 K": 1.9, "100 K": 7.0, "200 K": 16.9, "298 K": 24.6, "600 K": 40.3, "1000 K": 52.6}, "isochoric_heat_capacity_J_per_K_mol_atoms": {"50 K": 4.3, "100 K": 10.8, "200 K": 17.6, "298 K": 20.7, "600 K": 23.7, "1000 K": 24.5}, "isochoric_specific_heat_at_298_K_J_per_g_K": 0.405, "mean_on_site_force_constant_N_per_m": {"Sr": 114, "Sn": 461, "O": 166}, "rms_displacement_along_one_axis_at_298_K_Å": {"Sr": 0.085, "Sn": 0.058, "O": 0.101}, "rms_displacement_along_one_axis_at_0_K_Å": {"Sr": 0.041, "Sn": 0.029, "O": 0.062}, "rms_displacement_by_axis_at_298_K_Å": {"Sr": {"c": 0.07, "perpendicular to c": 0.091}, "Sn": {"c": 0.063, "perpendicular to c": 0.055}, "O": {"c": 0.098, "perpendicular to c": 0.103}}}, "structure": {"origin_choice": 2, "cell": {"a": 5.772, "c": 12.503}, "sites": [["Sr", "8i", 0.0116, 0.0116, 0.1468], ["Sn", "4c", 0, 0, 0.5], ["O", "4a", 0.75, 0.25, 0], ["O", "4e", 0.25, 0.25, 0.4753], ["O", "8i", 0.0364, 0.0364, 0.6628]], "relaxed_in": "r²SCAN", "starting_structure": "a calculated one from the Materials Project"}, "ground_state": {"method": "r²SCAN", "program": "dft", "energy_above_hull_meV_per_atom": 0, "magnetic_order": "none"}, "notes_on_the_results": {"notes": ["The optical frequencies at Γ are without the shift of the longitudinal modes, which takes none above the highest.", "The zone's boundary is listed only where a wave doubles the cell. The softest mode there has 48% of its kinetic energy on Sr, 27% on Sn and 25% on O, and moves the atoms mostly perpendicular to c. O moves furthest."]}, "run_times": {"this_property": ["r²SCAN single point (28 atoms, 32 k-points): 21 s on 4 vCPUs (AMD EPYC).", "r²SCAN single point, 60 runs: from 7 s (28 atoms, 32 k-points) to 26 s (56 atoms, 16 k-points) on 16 vCPUs (AMD EPYC), summing to 18 min.", "r²SCAN DFPT permittivity and Born charges with their ground state (28 atoms, 32 k-points, further k-points of its own for the field's response): 17 s on 16 vCPUs (AMD EPYC).", "phonopy, phonon spectrum and thermal properties from given force constants (28 atoms): 9 s on 4 vCPUs (Intel Xeon).", "phonopy, phonon density of states from given force constants (28 atoms): 3 s on 4 vCPUs (AMD EPYC).", "phonopy, phonon dispersion from given force constants (28 atoms): 2 s on 4 vCPUs (AMD EPYC).", "Together these used 4.9 vCPU-hours."]}}